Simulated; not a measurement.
{"formula": "BiMgVO5", "space_group": "P2_1/c", "property": "point defect", "of": {"defect": "Pm on Bi's site"}, "method": {"name": "r²SCAN supercell at one k-point, searched from several starting structures in PBEsol, corrected for its size, and set against HSE06's band edges, with the 4f electrons of Pm held in the core, as many as Pm³⁺ has", "program": "VASP 6.6.1, with our DFT code for the band edges and the permittivity, and pydefect 0.10.1 for the correction", "known_error": "This sort of defect wasn't checked systematically, but donors' levels deeper than 0.1 eV were 0.4 eV from measured ones on average, and anion vacancies' 0.6 eV; any level at which the 4f shell of Pm gains or loses an electron is missing, and so is any charge that needs one, and localised holes were up to 0.8 eV too deep; formation energies were 0.5 eV off for Schottky and Frenkel pairs, nearly all in halides, and a like calculation of neutral oxygen vacancies was 0.8 eV off."}, "notes": ["Charges from +2 to −2 were calculated, in a supercell of 96 atoms whose images lie 10.4 Å apart. There, at one mean-value k-point, away from Γ, VASP relaxed 16 defect structures with PBEsol, and then, with r²SCAN, the best at each charge that the defect held. A relaxation stops, often at its first step in the second functional, once it is predicted to gain under 4 meV more in the first or 8 meV in the second, and that gain is counted. One that runs out of steps may have up to 50 meV left. The size correction (after Kumagai and Oba) uses a static permittivity of 9 to 22 by axis.", "The 4f electrons of Pm are held in the core, so any band edge, level or trapping that they would bring is left out.", "O₂ is taken as no richer than at 1000 K and 1 bar, and all else is at 0 K.", "The remaining notes are on the crystal's structure and ground state.", "With spin–orbit coupling a gap in r²SCAN is usually too narrow, so it needn't be nearer the real one than the gap without."], "caution": "Some of these results are doubtful; see the notes after them.", "structure": {"cell": {"a": 5.31, "b": 11.605, "c": 7.847, "beta": 113.03}, "sites": [["Bi", "4e", 0.0656, 0.0947, 0.1796], ["Mg", "4e", 0.4491, 0.079, 0.8236], ["V", "4e", 0.1897, 0.6492, 0.9732], ["O", "4e", 0.1493, 0.1729, 0.6311], ["O", "4e", 0.2373, 0.0261, 0.9837], ["O", "4e", 0.2569, 0.5731, 0.1741], ["O", "4e", 0.2958, 0.5699, 0.8261], ["O", "4e", 0.3261, 0.7145, 0.5155]], "relaxed_in": "r²SCAN", "starting_structure": "a calculated one from the Materials Project"}, "values": {"host_band_gap_eV": 4.4, "stable_charges": [2, 1, 0], "further_charges_may_be_stable": true, "transition_levels": [{"charges": "+2/+1", "above_valence_band_eV": null, "below_conduction_band_eV": null}, {"charges": "+1/0", "above_valence_band_eV": 0.7, "below_conduction_band_eV": 3.7, "kind": "hole localised at the defect"}], "formation_energy_with_fermi_level_at_valence_band_top_eV": {"+2": 0.01, "+1": 0.11, "0": 0.81}, "formation_energy_with_fermi_level_in_mid_gap_eV": 0.81, "growth_for_these_energies": {"favours_the_defect": "most", "chemical_potentials_from_elements_at_0_K_eV": {"Pm": -6.63, "Bi": 0.0}, "in_equilibrium_with": ["solid MgO from the Materials Project", "solid PmVO₄ (structure by analogy)"]}, "unpaired_electrons_outside_4f_shells": {"+2": 0, "+1": 1, "0": 0}}, "ground_state": {"method": "r²SCAN", "program": "our DFT code", "energy_above_hull_meV_per_atom": 0, "magnetic_order": "none"}, "notes_on_the_results": {"notes": ["Aligned by the mean electrostatic potential, HSE06's valence-band top lies 0.50 eV below r²SCAN's, and its conduction-band bottom 0.45 eV above r²SCAN's, whose gap is 3.44 eV with the supercell's settings. These values leave out spin–orbit coupling, which narrows the ground state's gap by 0.11 eV. Unless it is said below, a deep level stays put while those edges move, so its depth changes by that edge's shift.", "The level (+2/+1) isn't settled, since if the localised hole comes out too deep, it comes out too near the valence band. The crossing (+2/0) doesn't depend on that, and lies 0.40 eV above the valence-band top. At the level (+1/0) the hole is localised on and around one O (one with 1 Bi, 2 Mg and 1 Pm neighbours). Its energy is taken from the orbital that it empties, in the distorted cell with that orbital filled, since r²SCAN would spread it out, and moves with the valence-band top from r²SCAN to HSE06. In our tests holes that spread this far over their neighbours came out 0.2 to 0.3 eV too deep in a cell of the usual size.", "At a charge of 0, it has 6 O at 2.28 to 2.52 Å, where Bi had 5 O at 2.14 to 2.47 Å. At a charge of −1, with one unpaired electron and 86% of the atoms' spin on one V, it has 6 O at 2.28 to 2.44 Å, where Bi had 5 O at 2.14 to 2.47 Å. At a charge of +2, it has 8 O at 2.33 to 2.82 Å, where Bi had 5 O at 2.14 to 2.47 Å, and lies 0.6 Å off the site, and two O have formed a bond of 1.55 Å. At a charge of +1 the defect has the localised hole. 33% of its orbital is on one O, with 24% on one Bi and 13% on another O, up to 4.3 Å away. The first O's 2 bonds to Mg, of 2.04 to 2.08 Å, lengthen by 0.04 Å, its bond to Bi, of 2.16 Å, hardly changes, and its bond to Pm, of 2.31 Å, lengthens by 0.11 Å.", "The following capture's numbers are only for information, and aren't settled, since the carrier is loosely trapped, and in GaN such a one's emission came out 0.8 eV too low. At a charge of +1 the defect can capture an electron from the conduction-band bottom, which frees 3.70 eV. The atoms then move, by 3.3 amu^½ Å in mass-weighted distance, and give 0.82 eV to phonons, so the emission peaks at 2.87 eV. Of that relaxation, 0.26 eV is the correction for the cell's size, mostly for the ions' polarisation beyond it. The motion and its forces are only those within the cell. By the forces that set off that motion, the phonons' mean energy is 61 meV, and so the Huang–Rhys factor is 14. That makes the band 0.53 eV wide at half its height in the cold, and 0.58 eV at 300 K. The two states' parabolas cross 2.5 eV up, which is the classical barrier to capture without light. Any error in HSE06's gap passes into these energies.", "At a charge of −1, but for the move of the conduction-band bottom to HSE06's, electrons are bound hardly more deeply than in the perfect crystal, if at all, and may lie on the host. So that charge isn't counted. By this method a hole also traps itself in the perfect crystal, by 0.47 eV, so no more than the rest of its depth binds it to the defect. Whether a charge more negative than 0 is stable isn't known, since that turns on an energy that this method can't give.", "These numbers aren't settled, and are only for information. With the Fermi level at the valence-band top, the formation energy came out at 4.60 eV at a charge of −1. Counted from the valence-band top, the runs put the level (+2/+1) at 0.11 eV and the level (0/−1) at 3.79 eV.", "The charge +1 is stable by only 0.30 eV, which is within this method's error, so it may not be stable at all. An electron that might trap itself beside it wasn't sought. This Pm has no valence electron left to give once the defect's charge is 0, so at +2 the further holes are on the host's atoms. Only the nearest neighbours are listed, so longer bonds may be left out. In such a compound of Bi and V, HSE06's gap may be too wide as well as too narrow, and the levels' depths err with it. The edges' error also passes into the formation energies of charged states, and of those with a shallow or localised carrier.", "The remaining notes are on the crystal's structure and ground state.", "Learned potentials relaxed some other structures of this formula and put them higher, and DFT didn't calculate them, so one may still be lower.", "The ground state's band edges weren't searched for again with spin–orbit coupling, so its gap with that may be too wide.", "Without spin–orbit coupling, a wide gap in r²SCAN of an oxide of Bi is typically within about 10% of the measured edge of absorption."]}, "run_times": {"this_property": ["Our DFT code, r²SCAN single point (32 atoms, 24 k-points): 20 s on 4 vCPUs (AMD EPYC).", "Our DFT code, HSE06 single point with band energies (32 atoms, 12 k-points, bands at 5 k-points): 3.6 min on 16 vCPUs (AMD EPYC).", "Our DFT code, r²SCAN single point with band energies (32 atoms, 48 k-points, bands at 4 k-points): 12 s on 16 vCPUs (AMD EPYC).", "Our DFT code, r²SCAN DFPT Γ-point phonons, permittivity and Born charges with their ground state (32 atoms, 24 k-points, further k-points of its own for the field's response): 99 s on 16 vCPUs (AMD EPYC).", "pydefect, finite-size charge corrections, 23 runs: 2 to 4 s each on 4 vCPUs (Intel Xeon), summing to 52 s.", "Its runs, timed or not, include those on the perfect crystal, and any on an element, but not those behind its hull of competing phases."]}}